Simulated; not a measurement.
{"material": "amorphous Al₇₅La₁₈Hf₇ oxide", "nominal_atomic_percent": {"Al": 29.59, "Hf": 2.76, "La": 7.1, "O": 60.55}, "how_its_cells_were_made": "The learned potential PET-MAD-S 1.6 cooled 6 melts of about 98 atoms (starting temperature 3100 to 3600 K) at 69 to 79 K/ps, with its pressure corrected to DFT's, to 45% of their starting temperature, and then to 300 K in a few ps. VASP, in r²SCAN+rVV10 without spin, then relaxed each glass's atoms and volume at 0 K. Springs kept the hot anions from pairing. So fast a quench leaves more disorder than a real glass has, and the composition may really crystallise or unmix.", "cell": "Number 5 of 6. One cell's values scatter about the glass's.", "atoms_in_the_cell": {"Al": 29, "Hf": 3, "La": 7, "O": 60}, "structure": {"method": "A learned potential's quench, last relaxed in r²SCAN+rVV10 by our DFT code.", "cubic_cell_side_angstrom": 10.458, "positions_angstrom": {"Al": [[8.23, 3.86, 9.98], [4.56, 7.1, 3.97], [1.68, 8.28, 0.44], [0.77, 5.69, 10.19], [4.56, 8.5, 9.76], [2.07, 7.97, 8.05], [8.81, 0.99, 9.94], [4.81, 6.72, 7.15], [5.37, 3.82, 8.14], [3.52, 9.71, 2.26], [8.75, 5.37, 1.74], [3.75, 2.4, 3.47], [5.82, 4.65, 2.69], [2.87, 8.96, 5.78], [4.5, 2.67, 0.63], [0.22, 3.22, 8.16], [7.72, 5.2, 7.48], [9.04, 9.4, 6.38], [7.68, 7.27, 5.74], [2.72, 2.97, 9.37], [4.0, 0.7, 7.61], [9.38, 4.75, 4.36], [6.34, 6.05, 0.31], [6.11, 0.03, 1.05], [8.09, 7.76, 2.81], [6.22, 0.83, 9.02], [3.27, 6.13, 1.55], [10.44, 10.05, 1.83], [6.08, 3.31, 5.23]], "Hf": [[0.06, 6.19, 6.79], [0.84, 0.23, 8.57], [8.48, 2.07, 6.55]], "La": [[5.92, 9.97, 4.77], [1.02, 1.14, 4.92], [8.6, 8.13, 9.66], [0.82, 3.03, 1.43], [0.73, 7.53, 3.67], [2.77, 4.79, 5.31], [8.19, 1.97, 3.07]], "O": [[4.6, 9.61, 0.81], [6.97, 3.86, 3.8], [9.97, 10.16, 0.13], [4.39, 2.92, 5.02], [5.09, 5.45, 4.13], [0.3, 7.26, 0.66], [7.85, 1.27, 8.39], [4.73, 3.27, 2.25], [8.42, 2.38, 0.49], [1.81, 7.27, 6.33], [1.82, 9.43, 4.45], [6.53, 6.5, 6.91], [9.36, 3.07, 5.06], [8.93, 3.72, 8.2], [4.31, 3.73, 9.64], [3.96, 10.43, 6.01], [9.18, 0.39, 5.43], [4.93, 10.06, 8.7], [3.82, 7.68, 8.27], [6.79, 4.76, 9.2], [5.24, 1.98, 7.93], [1.3, 3.99, 9.41], [0.01, 1.86, 9.51], [3.81, 0.76, 3.04], [8.57, 5.54, 5.82], [1.87, 9.17, 9.46], [5.0, 5.79, 1.47], [5.74, 1.56, 0.19], [9.55, 7.87, 5.66], [9.71, 9.58, 8.0], [9.55, 4.97, 0.16], [3.24, 7.5, 0.44], [0.91, 4.36, 6.94], [9.0, 6.29, 3.25], [6.9, 1.69, 5.27], [0.01, 1.1, 2.68], [2.1, 2.98, 3.67], [8.91, 6.44, 8.12], [4.48, 8.67, 3.27], [2.57, 1.61, 8.23], [7.33, 10.2, 10.22], [6.82, 0.11, 2.61], [1.72, 9.41, 1.79], [4.32, 5.0, 7.25], [1.02, 6.66, 8.68], [0.51, 5.52, 4.76], [7.74, 7.0, 1.21], [6.02, 7.47, 9.79], [2.93, 6.53, 3.26], [0.11, 1.73, 7.09], [1.9, 5.17, 1.07], [1.89, 9.63, 7.13], [6.92, 7.71, 4.13], [7.16, 4.62, 1.27], [4.26, 7.65, 5.66], [7.36, 8.96, 6.44], [9.39, 8.93, 2.65], [9.54, 4.03, 2.67], [2.83, 2.16, 0.49], [6.75, 3.77, 6.82]]}}, "density": {"method": "The volume that VASP's r²SCAN+rVV10 gave after the learned potential's quench.", "known_error": "It was 4% from the measured density (root mean square) in 45 oxide glasses and dense films.", "g_per_cm3": 4.72}, "thermal_conductivity": {"method": "Calculated by the harmonic theory of Allen and Feldman, in r²SCAN+rVV10 without spin, by our plane-wave PAW DFT code. That relaxed the cell's atoms again at its volume, to 0.003 eV/Å, and found its force constants by perturbation theory, at 500 eV and Γ. They were interpolated to 4×4×4 wavevectors, with the long-ranged forces of the Born charges. A mode's diffusivity sums its couplings to the others by the heat flux, and we gave that sum's delta function a Gaussian's standard deviation of 1.4 meV, which is four spacings of the lower half of the modes. The modes have Bose–Einstein statistics, and the structure is frozen at every temperature. Anharmonicity, the long free paths of sound waves, any electrons' heat and a film's interfaces are left out.", "known_error": "It usually reads low, and it failed its check on films. For about 55 bulk oxide glasses at room temperature, it gave a median 0.8 of the measured value, and 0.65 to 1.1 for eight in ten. About a quarter of those were measured as diffusivities, which we multiplied by our own heat capacities. For 19 oxide and nitride films the median was 0.8 too, but that range was 0.5 to 1.6, and it predicted the changes between one laboratory's films no better than assuming none. In–Zn and In–Ga–Zn oxides read 0.45 to 0.75, and no oxide of Hf or Zr could be checked. Other temperatures are nearly unchecked, and the cold values can be much lower still, as Si₃N₄'s was at 100 K.", "at_300_k_w_per_m_k": 1.07, "along_x_y_and_z_at_300_k_w_per_m_k": [1.06, 1.06, 1.09], "by_temperature_w_per_m_k": {"100 K": 0.417, "150 K": 0.649, "200 K": 0.833, "250 K": 0.97, "300 K": 1.07, "400 K": 1.2, "500 K": 1.27, "600 K": 1.32}}, "dielectric_response": {"method": "Perturbation theory in r²SCAN+rVV10 by our DFT code, on a shifted 2×2×2 mesh, with the ions' part from the harmonic modes at Γ. One soft mode can dominate that part in a cell.", "known_error": "These weren't themselves checked against measurements. In 356 oxide cells both constants were a median 2% above those of a method in VASP, whose static constant erred by about 25% against measured oxides. That one was 1.6 to 1.8 times too high for five of nine films with much La or Zr, and only 0.4 to 0.6 of the four highest measured constants, those of Nb₂O₅, SrTa₂O₆, LaLuO₃ and a bismuth borate.", "electronic_dielectric_constant": 3.34, "static_dielectric_constant": 13.6, "mean_born_charges_e": {"Al": 2.83, "Hf": 4.51, "La": 4.0, "O": -2.06}}, "run_times": ["r²SCAN+rVV10 relaxation, perturbation theory with a field and Allen–Feldman sums in our DFT code (99 atoms): 376 s on 16 vCPUs (AMD EPYC)."]}